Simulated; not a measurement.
{"formula": "SrMg2Ti2O7", "space_group": "Imm2", "property": "Raman spectrum", "method": {"name": "harmonic modes at Γ, from force constants, Born charges and Raman tensors by perturbation theory in r²SCAN, with Placzek's formula for a powder's areas at 532 nm and 300 K, off resonance", "program": "The DFT code, with our own scripts for the modes, their symmetries and their areas", "known_error": "In our tests on 40 insulators, half of 110 measured Raman lines were met within 1.4%, and nine in ten within 7%; none of those crystals had an imaginary mode at Γ."}, "notes": ["Strongest means of largest area. Widths aren't calculated, and a narrow line may stand taller.", "A mode whose frequency is imaginary or zero has no Raman strength.", "Only a few kinds of bond are examined in naming a mode's motion, so it may also stretch others.", "A negative frequency is an imaginary one.", "Stability away from Γ wasn't calculated.", "The remaining notes are on the crystal's structure and ground state.", "The gap in r²SCAN is typically 20 to 30% too narrow, by our tests."], "caution": "Some of these results are doubtful; see the notes after them.", "structure": {"cell": {"a": 3.959, "b": 16.518, "c": 4.071}, "sites": [["Sr", "2a", 0, 0, 0], ["Mg", "4d", 0, 0.2502, 0.4616], ["Ti", "4d", 0, 0.3859, 1.0019], ["O", "2b", 0, 0.5, 0.9427], ["O", "4d", 0, 0.1177, 0.459], ["O", "4d", 0, 0.2671, 0.9584], ["O", "4d", 0, 0.3834, 0.4473]], "relaxed_in": "r²SCAN", "starting_structure": "a calculated one from the Alexandria database"}, "values": {"lines_allowed_by_symmetry": 33, "strongest_line_cm-1": null, "strongest_line_percent_of_area": null, "strongest_line_efficiency_1e-9_per_cm_per_sr": null, "total_efficiency_1e-9_per_cm_per_sr": null, "lines": [{"frequency_cm-1": -133, "symmetry": "B1", "area_percent_of_strongest": null, "kinetic_energy_and_motion": "Ti 51%, O 41%; stretches Ti–O"}, {"frequency_cm-1": -84, "symmetry": "A2", "area_percent_of_strongest": null, "kinetic_energy_and_motion": "Ti 95%; stretches Ti–O"}, {"frequency_cm-1": 120, "symmetry": "A1", "area_percent_of_strongest": null, "kinetic_energy_and_motion": "Sr 71%, O 15%"}, {"frequency_cm-1": 135, "symmetry": "B2", "area_percent_of_strongest": null, "kinetic_energy_and_motion": "Sr 66%, O 22%"}, {"frequency_cm-1": 136, "symmetry": "B1", "area_percent_of_strongest": null, "kinetic_energy_and_motion": "Sr 73%, Ti 17%"}, {"frequency_cm-1": 170, "symmetry": "B2", "area_percent_of_strongest": null, "kinetic_energy_and_motion": "Ti 55%, O 37%"}, {"frequency_cm-1": 192, "symmetry": "A1", "area_percent_of_strongest": null, "kinetic_energy_and_motion": "Mg 76%"}, {"frequency_cm-1": 211, "symmetry": "A2", "area_percent_of_strongest": null, "kinetic_energy_and_motion": "O 97%"}, {"frequency_cm-1": 240, "symmetry": "A1", "area_percent_of_strongest": null, "kinetic_energy_and_motion": "Mg 62%, O 32%"}, {"frequency_cm-1": 247, "symmetry": "B1", "area_percent_of_strongest": null, "kinetic_energy_and_motion": "O 59%, Mg 39%"}, {"frequency_cm-1": 254, "symmetry": "A1", "area_percent_of_strongest": null, "kinetic_energy_and_motion": "O 71%, Ti 28%"}, {"frequency_cm-1": 276, "symmetry": "B2", "area_percent_of_strongest": null, "kinetic_energy_and_motion": "Mg 59%, O 40%"}, {"frequency_cm-1": 286, "symmetry": "B1", "area_percent_of_strongest": null, "kinetic_energy_and_motion": "O 98%"}, {"frequency_cm-1": 299, "symmetry": "A1", "area_percent_of_strongest": null, "kinetic_energy_and_motion": "O 85%"}, {"frequency_cm-1": 304, "symmetry": "B2", "area_percent_of_strongest": null, "kinetic_energy_and_motion": "O 96%"}, {"frequency_cm-1": 314, "symmetry": "A1", "area_percent_of_strongest": null, "kinetic_energy_and_motion": "O 95%"}, {"frequency_cm-1": 322, "symmetry": "B2", "area_percent_of_strongest": null, "kinetic_energy_and_motion": "O 67%, Ti 22%"}, {"frequency_cm-1": 348, "symmetry": "A1", "area_percent_of_strongest": null, "kinetic_energy_and_motion": "O 52%, Ti 43%"}, {"frequency_cm-1": 371, "symmetry": "A2", "area_percent_of_strongest": null, "kinetic_energy_and_motion": "O 54%, Mg 46%"}, {"frequency_cm-1": 387, "symmetry": "B2", "area_percent_of_strongest": null, "kinetic_energy_and_motion": "Ti 58%, O 24%, Mg 18%; stretches Ti–O"}, {"frequency_cm-1": 414, "symmetry": "B2", "area_percent_of_strongest": null, "kinetic_energy_and_motion": "Mg 68%, O 20%"}, {"frequency_cm-1": 466, "symmetry": "A1", "area_percent_of_strongest": null, "kinetic_energy_and_motion": "O 75%, Mg 23%"}, {"frequency_cm-1": 472, "symmetry": "B1", "area_percent_of_strongest": null, "kinetic_energy_and_motion": "O 91%; stretches Ti–O"}, {"frequency_cm-1": 477, "symmetry": "A2", "area_percent_of_strongest": null, "kinetic_energy_and_motion": "O 63%, Mg 35%; stretches Ti–O"}, {"frequency_cm-1": 491, "symmetry": "A1", "area_percent_of_strongest": null, "kinetic_energy_and_motion": "O 82%"}, {"frequency_cm-1": 521, "symmetry": "B2", "area_percent_of_strongest": null, "kinetic_energy_and_motion": "O 83%, Mg 15%"}, {"frequency_cm-1": 553, "symmetry": "B2", "area_percent_of_strongest": null, "kinetic_energy_and_motion": "O 91%; stretches Ti–O"}, {"frequency_cm-1": 587, "symmetry": "B1", "area_percent_of_strongest": null, "kinetic_energy_and_motion": "O 72%, Mg 28%"}, {"frequency_cm-1": 588, "symmetry": "A1", "area_percent_of_strongest": null, "kinetic_energy_and_motion": "O 87%; stretches Ti–O"}, {"frequency_cm-1": 593, "symmetry": "B2", "area_percent_of_strongest": null, "kinetic_energy_and_motion": "O 95%; stretches Ti–O"}, {"frequency_cm-1": 630, "symmetry": "A1", "area_percent_of_strongest": null, "kinetic_energy_and_motion": "O 63%, Ti 37%; stretches Ti–O"}, {"frequency_cm-1": 631, "symmetry": "A2", "area_percent_of_strongest": null, "kinetic_energy_and_motion": "O 81%, Mg 19%"}, {"frequency_cm-1": 781, "symmetry": "B2", "area_percent_of_strongest": null, "kinetic_energy_and_motion": "O 94%; stretches Ti–O"}], "optical_modes_by_where_symmetry_allows_them": {"Raman": "5A2", "Raman and infrared": "11A1 + 6B1 + 11B2"}, "mean_electronic_permittivity": 4.57}, "ground_state": {"method": "r²SCAN", "program": "dft", "energy_above_hull_meV_per_atom": 39, "magnetic_order": "none"}, "notes_on_the_results": {"notes": ["By the unsettled areas, the line of largest area above 50 cm⁻¹, at 588 cm⁻¹ and of symmetry A1, has an efficiency of 357 × 10⁻⁹ per cm and steradian, and 18% of the area of all the transverse lines above 50 cm⁻¹. Together, they have 2025 × 10⁻⁹ per cm and steradian.", "The line at 192 cm⁻¹ is 72% as strong as the strongest, so the calculation's error could make them change places.", "A spectrum might not resolve the strongest and the line at 587.2 cm⁻¹. As one line, they would have an efficiency of 495 × 10⁻⁹ per cm and steradian, but only vibrations that symmetry makes equal count as one line here.", "No strongest line or area counts as a value, since the structure is unstable as calculated.", "In the vibration at 588 cm⁻¹, with the largest move of an atom taken as 0.1 Å, the first-order changes of length include −0.03 to +0.11 Å for Ti–O (1.81 to 1.99 Å long, and changing most at 1.81), −0.03 to +0.03 Å for Mg–O (2.00 to 2.20 Å long, and changing most at 2.07) and −0.03 to +0.02 Å for Sr–O (2.68 to 3.01 Å long, and changing most at 2.70).", "For the three strongest lines by the unsettled areas, the sites with at least 15% of the kinetic energy are: O4 (71%) in the A1 line at 588 cm⁻¹; Mg (76%) in the A1 line at 192 cm⁻¹; Ti (43%) and O2 (35%) in the A1 line at 348 cm⁻¹. An element's sites are numbered in the structure's order.", "An imaginary frequency means that in r²SCAN the crystal would distort along that vibration. Moving the atoms along the vibration at 133i cm⁻¹ would lower the space group to Cm.", "Polar modes are given at their transverse frequencies, with only the Raman area that is scattered within about 15 cm⁻¹ of those. Their longitudinal and oblique waves scatter at other frequencies, up to 854 cm⁻¹, and are left out of the lines, the total and the shares."]}, "run_times": {"this_property": ["r²SCAN DFPT Γ-point phonons, permittivity and Born charges with their ground state (12 atoms, 64 k-points, further k-points of its own for the field's response): 37 s on 16 vCPUs (AMD EPYC).", "r²SCAN DFPT Raman tensors and χ⁽²⁾ with their ground state (12 atoms, 4×4×4 k-mesh, 8×8×8 k-mesh for the density and further k-points of its own for the field's response): 96 s on 16 vCPUs (AMD EPYC).", "Together these used 35 vCPU-minutes."]}}